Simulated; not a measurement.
{"formula": "RbNa2In3I6", "space_group": "C2/m", "property": "orbital make-up of the electronic states", "method": {"name": "r²SCAN+rVV10, with Löwdin's projections of the states", "program": "our DFT code", "known_error": "In our tests on 61 crystals, our DFT code and VASP agreed within 0.05 eV on a centre and 1 point on a share nine times in ten, but another choice of orbitals often changes a share by 10 to 60% of itself, and typically moves a centre by 0.1 eV, or by 0.3 for an early metal's d and 0.7 for a metal's p."}, "notes": ["Our DFT code projects the states on free atoms' orbitals, made orthogonal by Löwdin's method, and our own script averages over energy, so counts and shares are approximate.", "A shell's centre is the mean energy of the middle 80% of its filled states, over all its element's atoms, and its marks are the means around their 10% and 90% points. Its count includes its share of the bonds, so a formally empty shell has one too.", "Energies are from the valence-band top, and states are counted down to −17 eV. A shell may have gaps between its marks, so its centre is a mean and needn't be a level. Weight in a distant band can pull a mark far out, and the centre too.", "The shares of the highest filled and the lowest empty state are means over any states that are degenerate with them. Those within 0.3 eV can differ, since a flatter band nearby can outweigh that state.", "The rest of the states lies in shells that aren't named, such as most elements' outer s, or in no orbital, as between the atoms. Most metals' empty p shells aren't projected on, so their neighbours' counts and shares take in part of that weight.", "These states are calculated without spin–orbit coupling, which would split I 5p, In 5p and Rb 4p.", "The remaining notes are on the crystal's structure and ground state.", "The gap of a halide in r²SCAN+rVV10 is typically 25 to 35% too narrow, by our tests."], "structure": {"cell": {"a": 20.932, "b": 4.795, "c": 9.734, "beta": 102.1}, "sites": [["Rb", "2a", 0, 0, 0], ["Na", "4i", 0.3264, 0, 0.6577], ["In", "2c", 0, 0, 0.5], ["In", "4i", 0.3369, 0, 0.1697], ["I", "4i", 0.1721, 0, 0.5786], ["I", "4i", 0.1785, 0, 0.1111], ["I", "4i", 0.4796, 0, 0.731]], "relaxed_in": "r²SCAN+rVV10", "starting_structure": "a calculated one from the Alexandria database"}, "values": {"filled_shells": {"Rb 4p": {"electrons_per_atom": 6.0, "centre_eV": -10.76, "lower_mark_eV": -11.0, "upper_mark_eV": -10.7}, "In 5s": {"electrons_per_atom": 2.0, "centre_eV": -2.9, "lower_mark_eV": -4.5, "upper_mark_eV": -0.3}, "In 5p": {"electrons_per_atom": 1.0, "centre_eV": null, "lower_mark_eV": null, "upper_mark_eV": -1.8}, "I 5p": {"electrons_per_atom": 5.5, "centre_eV": -2.13, "lower_mark_eV": -3.5, "upper_mark_eV": -1.1}}, "shares_within_0.3_eV_of_the_valence_band_top_percent": {"I 5p": 56, "In 5s": 40, "In 5p": 1, "the rest": 4}, "shares_within_0.3_eV_of_the_conduction_band_bottom_percent": {"In 5p": 69, "I 5p": 9, "In 5s": 1, "the rest": 22}, "shares_of_the_highest_filled_state_percent": {"I 5p": 60, "In 5s": 38, "In 5p": 1, "the rest": 2}, "shares_of_the_lowest_empty_state_percent": {"In 5p": 63, "I 5p": 1, "In 5s": 1, "the rest": 36}}, "ground_state": {"method": "r²SCAN+rVV10", "program": "our DFT code", "energy_above_hull_meV_per_atom": 54, "magnetic_order": "none"}, "notes_on_the_results": {"notes": ["Part of In 5p lies far down, among the s bands, which pull its lower mark down to −12.3 eV, and can pull its centre too, which comes out at −3.71 eV, so neither is given as a value.", "The highest energy at which Rb 4p holds most of the states is −10.59 eV, and the next band begins 6.00 eV above that."]}, "run_times": {"this_property": ["Our DFT code, r²SCAN+rVV10 single point with density of states (12 atoms, 108 k-points, 864-point k-mesh for the density of states): 1.7 min on 16 vCPUs (Intel Xeon)."]}}